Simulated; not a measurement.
{"material": "amorphous Si₇₃Al₂₇ oxynitride with 43% N", "family": "silicate glasses and oxynitrides", "design": {"base": "Si", "second": "Al", "second_percent": 27, "third": null, "third_percent": 0, "fourth": null, "fourth_percent": 0, "nitrogen": 43}, "nominal_atomic_percent": {"Al": 10.65, "N": 26.04, "O": 34.51, "Si": 28.8}, "method": "One cell of this glass, which learned potentials quenched from the melt and DFT then relaxed. One cell's values scatter about the glass's. Springs kept the hot anions from pairing. So fast a quench leaves more disorder than a real glass has, and the composition may really crystallise or unmix. VASP then calculated the cells in r²SCAN+rVV10 at one k-point, without spin. A cell counts as relaxed if no force is over 0.15 eV/Å. A learned potential proposes how the ions follow a strain or a field, and directions in which it slides are pinned. That can leave one cell's modulus a fifth too high. The moduli are Voigt's averages, an upper bound. Neighbours are counted within 1.32 times the cation's usual distance to its three nearest anions, and their means are over the cations. The mean bond length averages each kind of bond's median. The formation energy is from the elements' crystals and molecules, whose runs had their own cutoff and k-meshes, with no correction. The electrons' responses are plain r²SCAN's. The spectrum is of independent electrons on a finer mesh, with the empty bands raised by HSE06's shift. Tauc's line is fitted where α is 30,000 to 200,000 per cm, and no gap is given where it ends well below the cells' lowest transitions. The index is at 633 nm, from ε∞ in a finite field, with that spectrum's dispersion.", "check_against_measurements": {"summary": "Against measurements on dense films and bulk glasses of oxides and oxynitrides, this method's mean error, and its root-mean-square error in a change, were: density 1% low and 5% (45 cases); Young's modulus 18% low and 21% (29 cases); index 1% high and 3% (34 cases); dielectric constant κ 3% low and 37% (76 cases); Tauc gap 13% low and 23% (31 cases, and 1 with no value). Over amorphous materials of all sorts, they were 1% high and 2% for 50 bond lengths, and 1% high and 13% for 53 coordination numbers. No formation energy or thermal conductivity was compared.", "properties": {"density": {"bar": "met", "least_change_taken_as_resolved": "12%"}, "Young's modulus": {"bar": "missed, with an error in a change of 21% (23% among films), against a bar of 11% and 64% for predicting no change", "least_change_taken_as_resolved": "26%"}, "refractive index": {"bar": "missed, with an error in a change of 4.1% among films, against a bar of 3.5% and 19% for predicting no change", "least_change_taken_as_resolved": "7%"}, "dielectric constant κ": {"bar": "missed, with an error in a change of 37% (45% among films), against a bar of 15% and 90% for predicting no change", "least_change_taken_as_resolved": "57%"}, "Tauc gap": {"bar": "missed, with an error in a change of 23%, against a bar of 9% and 39% for predicting no change", "least_change_taken_as_resolved": "26%"}, "mean bond length": {"bar": "missed, with an error in a change of 2.7% among films, against a bar of 2% and 22% for predicting no change", "least_change_taken_as_resolved": "4%"}, "mean coordination number": {"bar": "missed, with an error in a change of 13% (15% among films), against a bar of 10% and 69% for predicting no change", "least_change_taken_as_resolved": "17%"}}}, "atoms_in_the_cell": {"Al": 11, "N": 27, "O": 34, "Si": 29}, "density_g_per_cm3": 2.925, "youngs_modulus_gpa": 177.214, "mean_coordination": 4.125, "mean_bond_length_angstrom": 1.744, "formation_energy_ev_per_atom": -2.126, "bulk_modulus_gpa": 117.041, "shear_modulus_gpa": 71.019, "failures": [], "structure_from_the_learned_potential": {"cubic_cell_side_angstrom": 10.494, "positions_angstrom": {"Al": [[0.62, 0.863, 5.081], [9.735, 7.693, 1.315], [1.77, 5.48, 4.003], [4.766, 4.994, 4.198], [1.669, 8.365, 5.071], [7.114, 6.466, 10.484], [1.556, 8.555, 10.344], [9.678, 4.988, 8.391], [5.148, 8.729, 10.309], [10.427, 0.053, 2.451], [8.303, 5.382, 3.079]], "N": [[1.413, 1.145, 3.079], [2.846, 8.383, 6.444], [9.731, 6.557, 7.467], [2.25, 10.211, 4.94], [3.733, 8.723, 9.126], [1.718, 4.297, 2.594], [7.479, 8.891, 5.199], [6.135, 1.845, 1.749], [4.077, 6.412, 7.779], [4.228, 5.451, 2.422], [0.49, 5.167, 5.278], [3.426, 0.577, 7.483], [10.079, 1.009, 9.647], [5.481, 3.335, 4.02], [5.753, 7.721, 1.288], [5.858, 6.541, 4.067], [0.736, 0.709, 7.012], [8.422, 6.244, 4.824], [7.14, 1.064, 4.149], [8.652, 8.146, 2.838], [0.631, 8.982, 1.651], [3.52, 2.771, 1.835], [4.966, 0.138, 10.138], [2.009, 2.452, 8.947], [8.912, 0.837, 1.783], [1.921, 7.264, 3.651], [0.345, 4.671, 9.795]], "O": [[4.961, 9.762, 5.412], [1.946, 2.896, 6.246], [8.676, 1.065, 7.356], [4.196, 1.025, 3.589], [9.749, 9.239, 8.071], [10.327, 2.43, 4.929], [10.37, 7.68, 10.089], [3.387, 5.132, 5.362], [8.959, 3.22, 0.596], [2.133, 4.856, 7.883], [7.573, 3.099, 5.841], [4.611, 3.858, 7.445], [2.542, 7.494, 0.85], [7.064, 3.034, 8.207], [6.374, 0.858, 6.636], [6.068, 5.273, 9.09], [10.309, 7.97, 5.276], [6.997, 5.665, 1.741], [1.044, 2.263, 0.879], [8.104, 3.692, 3.379], [9.945, 3.708, 7.264], [8.491, 5.437, 9.825], [3.139, 9.436, 2.47], [8.109, 7.949, 0.483], [9.594, 5.726, 1.71], [1.509, 7.773, 8.556], [7.428, 1.248, 10.076], [6.666, 9.88, 2.123], [6.527, 6.722, 6.727], [6.244, 7.645, 9.224], [5.193, 2.828, 9.894], [2.078, 10.481, 9.938], [9.937, 10.159, 4.204], [2.954, 4.656, 10.463]], "Si": [[3.493, 9.923, 6.134], [9.023, 8.765, 4.393], [7.105, 2.856, 4.322], [10.314, 7.782, 8.446], [1.186, 1.432, 10.015], [7.337, 0.827, 2.471], [9.584, 4.692, 0.394], [9.842, 6.344, 5.753], [5.714, 6.595, 8.095], [1.869, 4.154, 9.347], [3.496, 4.987, 7.013], [3.06, 7.754, 7.945], [5.882, 1.5, 0.094], [4.844, 2.307, 2.796], [7.289, 8.454, 1.833], [6.99, 7.134, 5.198], [3.645, 10.417, 9.089], [1.838, 2.605, 2.28], [2.836, 0.209, 3.422], [2.099, 8.17, 2.255], [3.177, 4.466, 1.583], [7.453, 2.013, 7.016], [0.36, 3.564, 5.929], [9.941, 0.381, 8.024], [5.582, 6.426, 2.362], [8.869, 1.611, 0.261], [5.691, 3.71, 8.663], [2.06, 1.706, 7.388], [6.489, 10.387, 5.309]]}}, "structure_relaxed_by_dft": {"cubic_cell_side_angstrom": 10.49, "positions_angstrom": {"Al": [[0.624, 0.86, 5.082], [9.728, 7.698, 1.317], [1.749, 5.483, 3.981], [4.754, 5.0, 4.202], [1.66, 8.355, 5.055], [7.116, 6.46, 10.49], [1.514, 8.575, 10.341], [9.66, 4.974, 8.393], [5.15, 8.726, 10.302], [10.429, 0.064, 2.452], [8.306, 5.365, 3.078]], "N": [[1.413, 1.155, 3.091], [2.837, 8.35, 6.423], [9.724, 6.544, 7.463], [2.246, 10.206, 4.943], [3.797, 8.725, 9.057], [1.694, 4.299, 2.574], [7.476, 8.886, 5.206], [6.137, 1.853, 1.757], [4.074, 6.391, 7.775], [4.221, 5.456, 2.422], [0.491, 5.165, 5.275], [3.423, 0.569, 7.466], [10.076, 1.006, 9.637], [5.489, 3.35, 4.022], [5.746, 7.734, 1.297], [5.824, 6.558, 4.081], [0.733, 0.721, 7.011], [8.408, 6.239, 4.811], [7.142, 1.064, 4.157], [8.653, 8.16, 2.836], [0.633, 8.994, 1.638], [3.519, 2.777, 1.852], [4.955, 0.138, 10.156], [2.023, 2.443, 8.943], [8.919, 0.843, 1.782], [1.909, 7.264, 3.622], [0.345, 4.671, 9.791]], "O": [[4.964, 9.74, 5.417], [1.957, 2.893, 6.234], [8.661, 1.054, 7.35], [4.198, 1.045, 3.615], [9.738, 9.233, 8.056], [10.326, 2.423, 4.93], [10.353, 7.681, 10.084], [3.371, 5.12, 5.354], [8.952, 3.22, 0.592], [2.127, 4.849, 7.875], [7.574, 3.106, 5.849], [4.615, 3.842, 7.434], [2.558, 7.532, 0.818], [7.069, 3.035, 8.216], [6.354, 0.87, 6.639], [6.055, 5.26, 9.102], [10.3, 7.958, 5.271], [6.995, 5.679, 1.763], [1.058, 2.238, 0.873], [8.126, 3.674, 3.38], [9.946, 3.697, 7.268], [8.488, 5.439, 9.827], [3.143, 9.451, 2.475], [8.104, 7.946, 0.486], [9.589, 5.735, 1.714], [1.514, 7.803, 8.563], [7.422, 1.243, 10.076], [6.676, 9.888, 2.121], [6.541, 6.696, 6.738], [6.248, 7.627, 9.236], [5.18, 2.815, 9.891], [2.073, 10.45, 9.912], [9.942, 10.154, 4.206], [2.957, 4.653, 10.455]], "Si": [[3.491, 9.895, 6.13], [9.015, 8.767, 4.394], [7.108, 2.858, 4.329], [10.307, 7.776, 8.436], [1.191, 1.417, 10.0], [7.346, 0.838, 2.476], [9.586, 4.69, 0.399], [9.828, 6.331, 5.749], [5.708, 6.585, 8.1], [1.866, 4.147, 9.343], [3.492, 4.969, 7.005], [3.063, 7.744, 7.933], [5.877, 1.493, 0.107], [4.847, 2.317, 2.806], [7.289, 8.458, 1.836], [6.976, 7.127, 5.203], [3.661, 10.408, 9.068], [1.832, 2.604, 2.279], [2.841, 0.225, 3.434], [2.106, 8.184, 2.239], [3.172, 4.47, 1.584], [7.447, 2.014, 7.021], [0.364, 3.562, 5.928], [9.934, 0.377, 8.014], [5.568, 6.441, 2.373], [8.868, 1.609, 0.257], [5.686, 3.701, 8.665], [2.07, 1.701, 7.377], [6.486, 10.383, 5.316]]}}, "run_times": ["melt and quench on the learned potential PET-MAD-S 1.6 (with VASP's single points, to correct its pressure), 6 runs (101 to 104 atoms): 3,342 to 5,488 s each on 4 vCPUs (AMD EPYC, Intel Xeon).", "r²SCAN+rVV10 relaxation in VASP, 6 runs (101 to 104 atoms): 183 to 363 s each on 16 vCPUs (AMD EPYC, Intel Xeon).", "r²SCAN response to a field in VASP, 4 runs (104 atoms): 825 to 1,514 s each on 16 vCPUs (AMD EPYC, Intel Xeon).", "r²SCAN+rVV10 force constants in VASP, 4 runs (104 atoms): 542 to 686 s each on 16 vCPUs (AMD EPYC).", "r²SCAN+rVV10 elastic constants in VASP, 6 runs (101 to 104 atoms): 584 to 873 s each on 16 vCPUs (AMD EPYC).", "HSE06 levels in VASP, 4 runs (104 atoms): 104 to 141 s each on 16 vCPUs (AMD EPYC, Intel Xeon).", "r²SCAN optical spectrum in VASP, 4 runs (104 atoms): 357 to 534 s each on 16 vCPUs (AMD EPYC)."]}